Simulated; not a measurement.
{"formula": "YbAgSe2", "space_group": "P2_12_12_1", "property": "orbital make-up of the electronic states", "method": {"name": "r²SCAN+rVV10, with Löwdin's projections of the states", "program": "our DFT code", "known_error": "In our tests on 61 crystals, our DFT code and VASP agreed within 0.05 eV on a centre and 1 point on a share nine times in ten, but another choice of orbitals often changes a share by 10 to 60% of itself, and typically moves a centre by 0.1 eV, or by 0.3 for an early metal's d and 0.7 for a metal's p."}, "notes": ["Our DFT code projects the states on free atoms' orbitals, made orthogonal by Löwdin's method, and our own script averages over energy, so counts and shares are approximate.", "A shell's centre is the mean energy of the middle 80% of its filled states, over all its element's atoms, and its marks are the means around their 10% and 90% points. Its count includes its share of the bonds, so a formally empty shell has one too.", "Energies are from the Fermi level, and states are counted down to −12 eV, or −17 for Yb 5d and Se 4p. A shell may have gaps between its marks, so its centre is a mean and needn't be a level. Weight in a distant band can pull a mark far out, and the centre too.", "Densities of states are of both spins, and are converged to about 5%, except beside narrow peaks and in dips. Those at the Fermi level are averaged over about 0.1 eV, so beside a steep edge they take in its tail.", "The rest of the states lies in shells that aren't named, such as most elements' outer s, or in no orbital, as between the atoms. Most metals' empty p shells aren't projected on, so their neighbours' counts and shares take in part of that weight.", "The d shell of Yb is wide enough to take in part of the neighbours' states, so its weight in the filled states and at the Fermi level can be too high.", "These states are calculated without spin–orbit coupling, which would split Se 4p and Yb 4f.", "The remaining notes are on the crystal's structure and ground state.", "r²SCAN binds trivalent Yb too weakly, by about 0.6 eV for each Yb atom beyond its usual error, and divalent YbCl₂ by 0.4, in our tests against measurement. It also puts Yb's filled 4f levels too high, which narrows the gap of a compound of divalent Yb or closes it.", "r²SCAN+rVV10 can give a metal moments that are too large, or that the real one lacks, and can choose the wrong order."], "caution": "The crystal's structure or ground state is in some doubt; see the notes after the results.", "values": {"filled_shells": {"Ag 4d": {"electrons_per_atom": 9.8, "centre_eV": -3.54, "lower_mark_eV": -4.4, "upper_mark_eV": -1.7}, "Yb 5d": {"electrons_per_atom": 1.9, "centre_eV": null, "lower_mark_eV": null, "upper_mark_eV": -1.0}, "Yb 4f": {"electrons_per_atom": 13.4, "centre_eV": -1.28, "lower_mark_eV": -1.9, "upper_mark_eV": -0.7}, "Se 4p": {"electrons_per_atom": 4.7, "centre_eV": -2.39, "lower_mark_eV": -4.4, "upper_mark_eV": -0.5}}, "states_at_the_fermi_level_per_eV_per_atom": 0.62, "mean_states_per_eV_per_atom_in_ranges_from_the_fermi_level": {"−1.5 to 0 eV": 2.44, "−0.3 to 0 eV": 0.75, "0 to 0.3 eV": 0.77, "0 to 1.5 eV": 0.17}, "shares_at_the_fermi_level_percent": {"Yb 4f": 60, "Se 4p": 30, "Ag 4d": 7, "Yb 5d": 2, "the rest": 2}, "states_at_the_fermi_level_per_eV_per_atom_of_its_element": {"Ag 4d": 0.16, "Yb 5d": 0.053, "Yb 4f": 1.49, "Se 4p": 0.37}}, "structure": {"cell": {"a": 4.189, "b": 6.66, "c": 13.719}, "sites": [["Ag", "4a", -0.0033, 0.2029, 0.3737], ["Yb", "4a", 0.2674, 0.297, 0.8738], ["Se", "4a", 0.2329, -0.0043, 0.5246], ["Se", "4a", 0.267, 0.4043, 0.2268]], "relaxed_in": "r²SCAN+rVV10", "starting_structure": "a calculated one from the Materials Project"}, "ground_state": {"method": "r²SCAN+rVV10", "program": "our DFT code", "energy_above_hull_meV_per_atom": 21, "magnetic_order": "antiferromagnetic"}, "notes_on_the_results": {"notes": ["Part of Yb 5d lies far down, among the s bands, which pull its lower mark down to −12.5 eV, and can pull its centre too, which comes out at −4.56 eV, so neither is given as a value.", "Within 1.5 eV of the Fermi level the density of states, per eV and atom and averaged over about 0.1 eV, is highest (7.95) at −1.40 eV. It stays above half of that from −1.53 to −1.27 eV, which reaches beyond those 1.5 eV. Within 1.5 eV of the Fermi level it is lowest (0.000) at +1.45 eV.", "The remaining notes are on the crystal's structure and ground state.", "Another structure of this formula, one built by analogy in space group I4_1/amd, lies 21 meV per atom below the crystal.", "With an open 4f shell on Yb, the crystal may really have a gap: in our tests r²SCAN left none in NaYbS₂, to which HSE06 gave 2.2 eV."]}, "run_times": {"this_property": ["Our DFT code, r²SCAN+rVV10 single point with density of states (32 atoms, 150 k-points, 640-point k-mesh for the density of states, spin-polarised): 36 min on 16 vCPUs (AMD EPYC)."]}}